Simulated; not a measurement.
{"material": "Ca2MgPt2", "structure_type": "space group Immm", "space_group": "Immm (71)", "method": "Plane-wave PAW DFT, on a perfect, fully ordered crystal. r²SCAN, PBEsol and RPBE each relaxed it at 0 K within its space group, and searched its primitive cell for a lower electronic or magnetic state. Each keeps its own lattice. The main method is r²SCAN, whose lattice and moments any further method takes, with no such search. Spin–orbit coupling is left out unless it's named. The linearised Boltzmann equation was solved with harmonic phonons and their couplings from density-functional perturbation theory. It leaves out thermal expansion, anharmonicity, defects, and scattering by other electrons or by spins. A mean resistivity is that of the mean conductivity. A mean free path is the Fermi surface's ρλ over the resistivity, unless it's weighted by the current.", "lab_check": "This method missed its lab check. At room temperature the main method differed from the measured phonon-limited resistivities of 10 compounds by a factor of 1.6 on average (7 too low). Studies of one compound can differ by 70%. It differed from 16 less certain values, most of which include defects' resistance, by a factor of 1.9 on average (15 too low).", "conventional_cell_by_method": {"r²SCAN": {"a_A": 4.2929, "b_A": 5.8387, "c_A": 8.7651}, "PBEsol": {"a_A": 4.2991, "b_A": 5.7719, "c_A": 8.6694}, "RPBE": {"a_A": 4.3733, "b_A": 5.9409, "c_A": 8.9389}}, "primitive_cell_in_r²SCAN": {"vectors_A": [[-2.1464, 2.9193, 4.3826], [2.1464, -2.9193, 4.3826], [2.1464, 2.9193, -4.3826]], "fractional_sites": [["Ca", 0.3, 0.3, 0.0], ["Ca", 0.7, 0.7, 0.0], ["Mg", 0.0, 0.5, 0.5], ["Pt", 0.2679, 0.0, 0.2679], ["Pt", 0.7321, 0.0, 0.7321]]}, "by_method": {"r²SCAN": {"resistivity_uohm_cm": {"295 K": {"along a": 8.11, "along b": 8.43, "along c": 12.6, "mean": 9.34}, "373 K": {"along a": 10.3, "along b": 10.7, "along c": 16.1, "mean": 11.9}, "673 K": {"along a": 18.7, "along b": 19.0, "along c": 29.2, "mean": 21.4}}, "at_295_K": {"mean_free_path_nm": {"along a": 16.1, "along b": 15.2, "along c": 16.0}, "current_weighted_mean_free_path_nm": {"along a": 17.3, "along b": 16.7, "along c": 17.9}}, "on_the_0_K_Fermi_surface": {"electron_phonon_coupling": 0.22, "transport_coupling": {"along a": 0.215, "along b": 0.231, "along c": 0.203}, "log_mean_phonon_meV": 12.9, "squared_plasma_energy_eV2": {"along a": 28.8, "along b": 30.1, "along c": 17.5}}}, "PBEsol": {"resistivity_uohm_cm": {"295 K": {"along a": 7.81, "along b": 8.21, "along c": 11.9, "mean": 8.99}, "373 K": {"along a": 9.94, "along b": 10.4, "along c": 15.2, "mean": 11.4}, "673 K": {"along a": 17.9, "along b": 18.5, "along c": 27.6, "mean": 20.5}}, "at_295_K": {"mean_free_path_nm": {"along a": 16.6, "along b": 15.5, "along c": 16.6}, "current_weighted_mean_free_path_nm": {"along a": 17.7, "along b": 16.8, "along c": 18.6}}, "on_the_0_K_Fermi_surface": {"electron_phonon_coupling": 0.201, "transport_coupling": {"along a": 0.197, "along b": 0.217, "along c": 0.184}, "log_mean_phonon_meV": 12.8, "squared_plasma_energy_eV2": {"along a": 27.1, "along b": 28.9, "along c": 16.8}}}, "RPBE": {"resistivity_uohm_cm": {"295 K": {"along a": 8.2, "along b": 7.85, "along c": 12.1, "mean": 9.03}, "373 K": {"along a": 10.4, "along b": 9.92, "along c": 15.4, "mean": 11.5}, "673 K": {"along a": 18.8, "along b": 17.7, "along c": 27.9, "mean": 20.6}}, "at_295_K": {"mean_free_path_nm": {"along a": 17.0, "along b": 16.6, "along c": 17.0}, "current_weighted_mean_free_path_nm": {"along a": 18.1, "along b": 18.3, "along c": 18.9}}, "on_the_0_K_Fermi_surface": {"electron_phonon_coupling": 0.202, "transport_coupling": {"along a": 0.197, "along b": 0.206, "along c": 0.184}, "log_mean_phonon_meV": 12.2, "squared_plasma_energy_eV2": {"along a": 25.6, "along b": 28.4, "along c": 16.5}}}, "r²SCAN with spin–orbit coupling": {"resistivity_uohm_cm": {"295 K": {"along a": 9.44, "along b": 12.7, "along c": 14.1, "mean": 11.7}, "373 K": {"along a": 12.0, "along b": 16.0, "along c": 18.0, "mean": 14.9}, "673 K": {"along a": 21.5, "along b": 27.9, "along c": 32.5, "mean": 26.5}}, "at_295_K": {"mean_free_path_nm": {"along a": 14.7, "along b": 11.0, "along c": 15.0}, "current_weighted_mean_free_path_nm": {"along a": 15.9, "along b": 12.3, "along c": 16.7}}, "on_the_0_K_Fermi_surface": {"electron_phonon_coupling": 0.24, "transport_coupling": {"along a": 0.229, "along b": 0.253, "along c": 0.208}, "log_mean_phonon_meV": 12.5, "squared_plasma_energy_eV2": {"along a": 26.1, "along b": 21.8, "along c": 16.1}}}}, "mean_resistivity_at_295_K": {"range_across_methods_as_percent_of_their_mean": 28.0, "over_copper's_in_the_same_functional": {"r²SCAN": 5.63, "PBEsol": 5.55, "RPBE": 4.84, "r²SCAN with spin–orbit coupling": 7.08}}, "convergence_in_r²SCAN_at_295_K": {"meshes": {"electrons": [16, 16, 16], "phonons": [4, 4, 4], "scattering": [16, 16, 16]}, "compared_with": {"electrons": [24, 24, 24], "phonons": [6, 6, 6], "scattering": [24, 24, 24]}, "largest_change_of_the_resistivity_along_an_axis_percent": 0.1}, "run_times": ["r²SCAN relaxation of the crystal, with a search for lower electronic states, in the DFT code (5 atoms): 1,030 s on 32 vCPUs (Intel Xeon).", "PBEsol relaxation of the crystal, with a search for lower electronic states, in the DFT code (5 atoms): 206 s on 32 vCPUs (AMD EPYC).", "RPBE relaxation of the crystal, with a search for lower electronic states, in the DFT code (5 atoms): 1,207 s on 32 vCPUs (Intel Xeon).", "r²SCAN phonons and phonon-limited resistivity, in the DFT code, 3 runs (5 atoms): 171 to 1,114 s each on one H100.", "PBEsol phonons and phonon-limited resistivity, in the DFT code, 2 runs (5 atoms): 84 to 91 s each on one H100.", "RPBE phonons and phonon-limited resistivity, in the DFT code, 2 runs (5 atoms): 105 to 114 s each on one H100.", "r²SCAN with spin–orbit coupling phonons and phonon-limited resistivity, in the DFT code, 2 runs (5 atoms): 655 to 759 s each on one H100."]}